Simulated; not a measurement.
{"formula": "AgZn2AlS4", "space_group": "I-42m", "property": "band gap's change with temperature", "method": {"name": "the non-adiabatic theory of Allen, Heine and Cardona, with r²SCAN's electrons and harmonic phonons from displaced atoms in a supercell, and a learned potential's thermal expansion", "program": "VASP 6.6.1, with our DFT code for the Born charges, the electronic permittivity and the expansion's effect on the gap; UPET 0.3.1 for the learned potentials; phonopy 4.13.0 to test the phonons; and our own scripts for the force constants, the longest polar waves, Fröhlich's estimate and the expansion", "known_error": "In our tests on tetrahedral group IV, III–V and II–VI semiconductors, 12 slopes near 300 K were typically 12% off measurement, mostly too gentle, and 15 zero-point shifts 40% off (most against the values in Miglio et al., arXiv:2011.12765), mostly too large in size, but other crystals may err far more: in LiH the method missed nearly all of the gap's measured fall from 0 to 300 K."}, "notes": ["Each shift, and each change of the cell, is from the static crystal, whose atoms are at rest. A band edge's shift is positive upward in energy. The edges' wave vectors are the ground state's, and a real or warm crystal may order its valleys otherwise. Excitons, spin–orbit coupling and the phonons' anharmonicity are left out.", "The thermal expansion is by the quasi-harmonic approximation to first order, in the learned potential PET-OMAD, on a structure that the potential relaxed and DFT didn't. Its strains are put on the cell that is given, and DFT gives their effect on the gap.", "Such potentials' expansions are typically 10 to 20% off measurement, and sometimes far more, and they often err on which axis expands more.", "The phonons were calculated in one supercell, of 64 atoms and with one wave vector for its electrons, and interpolated to a mesh of 18×18×18, with a correction for longer polar waves.", "A broadening of the levels by 20 meV leaves the polar phonons' part of the slope unsure by about 20%, and usually too steep.", "The interpolation has the atoms' dipoles but not their quadrupoles, which overstates the piezoelectric coupling to sound, and can steepen the gap's fall by a few hundredths of a meV/K.", "The real gap of some compounds of Ag widens with warming. If this is such a crystal, even the slope's sign may be wrong. After our tests, and with our DFT code, this method gave PbTe +0.03 meV/K in all and −0.08 at a fixed lattice, against a measured +0.3 to +0.5 (quoted in arXiv:1809.02643).", "Fröhlich's binding, αħω, is what the field of the polar phonons alone would give a carrier at its band edge, and is only for comparison. Its mass is the square of the mean of √m over directions and over the edge's bands, a polar phonon's energy from the edge.", "The gap at 300 K is the ground state's gap plus the shift, so it has that gap's error.", "The remaining notes are on the crystal's structure and ground state.", "r²SCAN puts Cu's and Ag's filled d levels too high, so such a compound's gap is typically 0.6 to 1.1 eV too narrow, and can close."], "structure": {"cell": {"a": 5.538, "c": 10.63}, "sites": [["Ag", "2a", 0, 0, 0], ["Zn", "4d", 0, 0.5, 0.25], ["Al", "2b", 0, 0, 0.5], ["S", "8i", 0.2292, 0.2292, 0.3711]], "relaxed_in": "r²SCAN", "starting_structure": "a calculated one from the Alexandria database"}, "values": {"slope_at_300_K_meV_per_K": -0.48, "zero_point_shift_meV": -144, "shift_at_300_K_meV": -223, "change_from_0_to_300_K_meV": -79, "band_gap_at_300_K_in_r²SCAN_eV": 2.2, "by_vibrations_at_a_fixed_lattice": {"slope_at_300_K_meV_per_K": -0.4, "zero_point_shift_meV": -120, "shift_at_300_K_meV": -189}, "by_thermal_expansion": {"slope_at_300_K_meV_per_K": -0.08, "zero_point_shift_meV": -24, "shift_at_300_K_meV": -34}, "valence_edge_at_a_fixed_lattice": {"at": "Γ", "slope_at_300_K_meV_per_K": 0.2, "zero_point_shift_meV": 72, "shift_at_300_K_meV": 104}, "conduction_edge_at_a_fixed_lattice": {"at": "Γ", "slope_at_300_K_meV_per_K": -0.2, "zero_point_shift_meV": -49, "shift_at_300_K_meV": -86}, "frohlich_coupling": {"hole": 1.3, "electron": 0.55}, "frohlich_binding_meV": {"hole": 53, "electron": 23}, "frohlich_mass_m_e": {"hole": 1.2, "electron": 0.22}, "mean_electronic_permittivity": 5.4, "mean_static_permittivity": 8.3, "mean_polar_phonon_meV": 42, "mean_phonon_meV": 28, "rms_displacement_along_one_axis_pm": {"Al": {"0 K": 5.1, "300 K": 9.2}, "S": {"0 K": 5.0, "300 K": 9.7}, "Zn": {"0 K": 4.9, "300 K": 10.9}, "Ag": {"0 K": 5.1, "300 K": 14.5}}, "volume_change_in_a_learned_potential_percent": {"0 K": 0.55, "300 K": 0.75}, "axes_change_at_300_K_in_a_learned_potential_percent": {"a": 0.31, "c": 0.13}}, "ground_state": {"method": "r²SCAN", "program": "our DFT code", "energy_above_hull_meV_per_atom": 13, "band_gap_eV": 2.42, "magnetic_order": "none"}, "notes_on_the_results": {"notes": ["A second learned potential, PET-MAD, gives its own expansion, likewise of a structure that it relaxed, which moves the gap by −21 meV at 0 K and −32 meV at 300 K, with a slope of −0.074 meV/K.", "Halving that mesh moves the shifts at 0 and 300 K by 9 and 2 meV, and the slope by 0.06 meV/K.", "In VASP's runs for the vibrations, the gap between the wave vectors of the ground state's edges is 2.41 eV before any shift."]}, "run_times": {"this_property": ["Our DFT code, r²SCAN single point, 8 runs (8 atoms): from 7 s to 12 s (both of those: 245 k-points) on 4 vCPUs (AMD EPYC), summing to 73 s.", "Our DFT code, r²SCAN DFPT permittivity and Born charges with their ground state (8 atoms, 5×5×5 k-mesh, further k-points of its own for the field's response): 10 s on 16 vCPUs (AMD EPYC).", "The learned potential PET-OMAD, relaxation, and quasi-harmonic phonons in supercells (8-atom unit cell): 97 s on 4 vCPUs (AMD EPYC).", "Our DFT code, r²SCAN single point with band energies, 7 runs (8 atoms, 75 k-points, bands at 40 k-points): 7 to 13 s each on 4 vCPUs (AMD EPYC), summing to 67 s.", "The learned potential PET-MAD, relaxation, and quasi-harmonic phonons in supercells (8-atom unit cell): 2.9 min on 4 vCPUs (AMD EPYC).", "Our DFT code, r²SCAN single point with band energies, 3 runs (8 atoms, 75 k-points): from 8 s (bands at 20 k-points) to 10 s (bands at 30 k-points) on 4 vCPUs (AMD EPYC), summing to 28 s."]}}